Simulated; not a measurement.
{"series": "Permittivity and gap: rock-salt MgO with 4 Be for Mg in 16 formula units, with its cations in a quasi-random order, as a (hkl) film clamped to the lattice of VN", "what_changes": "the film's plane", "about": "These values are gathered from the members' own records, and the series may have further members that aren't given here. A pair of members is compared in the methods that have both. The methods disagree on it if two put it in opposite orders, each by more than any stated margin, and it's otherwise too close to tell if one is within that margin. Signs are counted likewise. A percentage is null where the mean size is within the margin. Agreement between methods doesn't show that they're right.", "quantities": [{"quantity": "1000 over the static permittivity normal to the film", "methods_and_checks": ["DFT in VASP at 0 K, in small ordered cells, from structures that the learned potential PET-MAD proposed. Each functional has its own relaxations. Of the checks against measurements that bear on such cells, r²SCAN+rVV10 passed 2 and missed 2, as the members' records say. It missed the check of changes with doping and alloying. A doped cell is one arrangement in one shape of cell, either of which can decide the sign of a change. Measured films of about Mg₁₃Be₃O₁₆ have a permittivity of 18 (Lee and others), nearly twice MgO's, which this method misses: r²SCAN+rVV10 gives about 9.6, against MgO's 9.5."], "members": [{"member": "(001)", "note": "As the cell repeats, its added Be atoms form endless rows of sites under 4 Å apart. By formal charges, its ions' shifts give a polarisation in µC/cm² of 50.8 in r²SCAN+rVV10, 48.5 in PBEsol and 47.4 in the LDA. Since the film keeps the shear of its dopants' order, lengths in its plane differ by up to 1.5% in r²SCAN+rVV10 from those of an unsheared film on that electrode, whose permittivity could differ by tens of percent. Its own record lists a doubt.", "r²SCAN+rVV10": 89.1, "PBEsol": 75.3, "LDA": 85.8}, {"member": "(111)", "note": "As the cell repeats, its added Be atoms form endless rows of sites under 4 Å apart. By formal charges, its ions' shifts give a polarisation in µC/cm² of 37.8 in r²SCAN+rVV10, 35.4 in PBEsol and 35.3 in the LDA. Since the film keeps the shear of its dopants' order, lengths in its plane differ by up to 2.3% in r²SCAN+rVV10 from those of an unsheared film on that electrode, whose permittivity could differ by tens of percent. Its own record lists a doubt.", "r²SCAN+rVV10": 99.9, "PBEsol": 93.6, "LDA": 96.4}], "agreement": {"margin": 0.8, "all methods": {"on_each_member's_sign": {"agree": 2, "disagree": 0}, "on_each_pair's_order": {"agree": 1, "disagree": 0}}, "PBEsol against r²SCAN+rVV10": {"on_each_member's_sign": {"agree": 2, "disagree": 0}, "on_each_pair's_order": {"agree": 1, "disagree": 0}, "mean_difference": -10.1, "mean_absolute_difference_as_percent_of_the_mean_size": 10.6, "mean_absolute_difference_in_changes_between_members_as_percent_of_their_mean_size": 69.4}, "LDA against r²SCAN+rVV10": {"on_each_member's_sign": {"agree": 2, "disagree": 0}, "on_each_pair's_order": {"agree": 1, "disagree": 0}, "mean_difference": -3.4, "mean_absolute_difference_as_percent_of_the_mean_size": 3.6, "mean_absolute_difference_in_changes_between_members_as_percent_of_their_mean_size": 1.9}}}, {"quantity": "1000 over the mean static permittivity", "methods_and_checks": ["DFT in VASP at 0 K, in small ordered cells, from structures that the learned potential PET-MAD proposed. Each functional has its own relaxations. Of the checks against measurements that bear on such cells, r²SCAN+rVV10 passed 2 and missed 2, as the members' records say. It missed the check of changes with doping and alloying. A doped cell is one arrangement in one shape of cell, either of which can decide the sign of a change. Measured films of about Mg₁₃Be₃O₁₆ have a permittivity of 18 (Lee and others), nearly twice MgO's, which this method misses: r²SCAN+rVV10 gives about 9.6, against MgO's 9.5."], "members": [{"member": "(001)", "note": "As the cell repeats, its added Be atoms form endless rows of sites under 4 Å apart. By formal charges, its ions' shifts give a polarisation in µC/cm² of 50.8 in r²SCAN+rVV10, 48.5 in PBEsol and 47.4 in the LDA. Since the film keeps the shear of its dopants' order, lengths in its plane differ by up to 1.5% in r²SCAN+rVV10 from those of an unsheared film on that electrode, whose permittivity could differ by tens of percent. Its own record lists a doubt.", "r²SCAN+rVV10": 103.4, "PBEsol": 92.7, "LDA": 97.8}, {"member": "(111)", "note": "As the cell repeats, its added Be atoms form endless rows of sites under 4 Å apart. By formal charges, its ions' shifts give a polarisation in µC/cm² of 37.8 in r²SCAN+rVV10, 35.4 in PBEsol and 35.3 in the LDA. Since the film keeps the shear of its dopants' order, lengths in its plane differ by up to 2.3% in r²SCAN+rVV10 from those of an unsheared film on that electrode, whose permittivity could differ by tens of percent. Its own record lists a doubt.", "r²SCAN+rVV10": 104.7, "PBEsol": 98.5, "LDA": 101.6}], "agreement": {"margin": 0.8, "all methods": {"on_each_member's_sign": {"agree": 2, "disagree": 0}, "on_each_pair's_order": {"agree": 1, "disagree": 0}}, "PBEsol against r²SCAN+rVV10": {"on_each_member's_sign": {"agree": 2, "disagree": 0}, "on_each_pair's_order": {"agree": 1, "disagree": 0}, "mean_difference": -8.45, "mean_absolute_difference_as_percent_of_the_mean_size": 8.1, "mean_absolute_difference_in_changes_between_members_as_percent_of_their_mean_size": 346.2}, "LDA against r²SCAN+rVV10": {"on_each_member's_sign": {"agree": 2, "disagree": 0}, "on_each_pair's_order": {"agree": 1, "disagree": 0}, "mean_difference": -4.35, "mean_absolute_difference_as_percent_of_the_mean_size": 4.2, "mean_absolute_difference_in_changes_between_members_as_percent_of_their_mean_size": 192.3}}}, {"quantity": "the permittivity between fields of ±1 MV/cm normal to the film", "methods_and_checks": ["DFT in VASP at 0 K, in small ordered cells, from structures that the learned potential PET-MAD proposed. Each functional has its own relaxations. For such cells it has no check against measurements. A doped cell is one arrangement in one shape of cell, either of which can decide the sign of a change."], "members": [{"member": "(001)", "note": "As the cell repeats, its added Be atoms form endless rows of sites under 4 Å apart. Since the film keeps the shear of its dopants' order, lengths in its plane differ by up to 1.5% in r²SCAN+rVV10 from those of an unsheared film on that electrode, whose permittivity could differ by tens of percent. Its own record lists a doubt.", "r²SCAN+rVV10": 11.2, "PBEsol": 13.3, "LDA": 11.7}, {"member": "(111)", "note": "As the cell repeats, its added Be atoms form endless rows of sites under 4 Å apart. Since the film keeps the shear of its dopants' order, lengths in its plane differ by up to 2.3% in r²SCAN+rVV10 from those of an unsheared film on that electrode, whose permittivity could differ by tens of percent. Its own record lists a doubt.", "r²SCAN+rVV10": 10.0, "PBEsol": 10.7, "LDA": 10.4}], "agreement": {"margin": 0.3, "all methods": {"on_each_member's_sign": {"agree": 2, "disagree": 0}, "on_each_pair's_order": {"agree": 1, "disagree": 0}}, "PBEsol against r²SCAN+rVV10": {"on_each_member's_sign": {"agree": 2, "disagree": 0}, "on_each_pair's_order": {"agree": 1, "disagree": 0}, "mean_difference": 1.4, "mean_absolute_difference_as_percent_of_the_mean_size": 13.2, "mean_absolute_difference_in_changes_between_members_as_percent_of_their_mean_size": 116.7}, "LDA against r²SCAN+rVV10": {"on_each_member's_sign": {"agree": 2, "disagree": 0}, "on_each_pair's_order": {"agree": 1, "disagree": 0}, "mean_difference": 0.45, "mean_absolute_difference_as_percent_of_the_mean_size": 4.2, "mean_absolute_difference_in_changes_between_members_as_percent_of_their_mean_size": 8.3}}}, {"quantity": "the gap, in eV", "methods_and_checks": ["DFT in VASP at 0 K, in small ordered cells, from structures that the learned potential PET-MAD proposed. Each functional has its own relaxations, but for the hybrids and any G₀W₀, which are on the r²SCAN+rVV10 structures. Of the checks against measurements that bear on such cells, HSE06 passed 1 and missed none, as the members' records say. A doped cell is one arrangement in one shape of cell, either of which can decide the sign of a change."], "members": [{"member": "(001)", "note": "As the cell repeats, its added Be atoms form endless rows of sites under 4 Å apart. Since the film keeps the shear of its dopants' order, lengths in its plane differ by up to 1.5% in r²SCAN+rVV10 from those of an unsheared film on that electrode, whose permittivity could differ by tens of percent. Its own record lists a doubt.", "r²SCAN+rVV10": 5.63, "PBEsol": 4.67, "LDA": 5.0, "HSE06": 6.61, "dielectric-dependent hybrid": 8.03}, {"member": "(111)", "note": "As the cell repeats, its added Be atoms form endless rows of sites under 4 Å apart. Since the film keeps the shear of its dopants' order, lengths in its plane differ by up to 2.3% in r²SCAN+rVV10 from those of an unsheared film on that electrode, whose permittivity could differ by tens of percent. Its own record lists a doubt.", "r²SCAN+rVV10": 5.5, "PBEsol": 4.6, "LDA": 4.92, "HSE06": 6.48, "dielectric-dependent hybrid": 7.9}], "agreement": {"margin": 0.02, "all methods": {"on_each_member's_sign": {"agree": 2, "disagree": 0}, "on_each_pair's_order": {"agree": 1, "disagree": 0}}, "PBEsol against r²SCAN+rVV10": {"on_each_member's_sign": {"agree": 2, "disagree": 0}, "on_each_pair's_order": {"agree": 1, "disagree": 0}, "mean_difference": -0.93, "mean_absolute_difference_as_percent_of_the_mean_size": 16.7, "mean_absolute_difference_in_changes_between_members_as_percent_of_their_mean_size": 46.2}, "LDA against r²SCAN+rVV10": {"on_each_member's_sign": {"agree": 2, "disagree": 0}, "on_each_pair's_order": {"agree": 1, "disagree": 0}, "mean_difference": -0.605, "mean_absolute_difference_as_percent_of_the_mean_size": 10.9, "mean_absolute_difference_in_changes_between_members_as_percent_of_their_mean_size": 38.5}, "HSE06 against r²SCAN+rVV10": {"on_each_member's_sign": {"agree": 2, "disagree": 0}, "on_each_pair's_order": {"agree": 1, "disagree": 0}, "mean_difference": 0.98, "mean_absolute_difference_as_percent_of_the_mean_size": 17.6, "mean_absolute_difference_in_changes_between_members_as_percent_of_their_mean_size": 0.0}, "dielectric-dependent hybrid against r²SCAN+rVV10": {"on_each_member's_sign": {"agree": 2, "disagree": 0}, "on_each_pair's_order": {"agree": 1, "disagree": 0}, "mean_difference": 2.4, "mean_absolute_difference_as_percent_of_the_mean_size": 43.1, "mean_absolute_difference_in_changes_between_members_as_percent_of_their_mean_size": 0.0}}}]}